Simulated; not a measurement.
{"series": "Core levels after adsorption of the methylaluminium chlorides on hydroxylated MgO(111), with 13.1 bridging OH per nm²", "what_changes": "the number of Cl", "about": "These values are gathered from the members' own records, and the series may have further members that aren't given here. A pair of members is compared in the methods that have both. The methods disagree on it if two put it in opposite orders, each by more than any stated margin, and it's otherwise too close to tell if one is within that margin. Signs are counted likewise. A percentage is null where the mean size is within the margin. Agreement between methods doesn't show that they're right.", "quantities": [{"quantity": "Al 2p3/2 binding energy from the clean face's vacuum level, in eV", "methods_and_checks": ["Plane-wave PAW DFT in VASP 6.6.1, as the difference of total energies with and without a core hole, corrected on a surface for the hole's periodic images. Each functional takes the same structure, which r²SCAN+rVV10 in our DFT code relaxed, mostly from a learned potential's proposal. Each element's binding energies are tied to one measured line, so the functionals' agreement on their size shows little, and it's their changes between members that test them. The runs have a frozen core, and on our test molecules r²SCAN's 2p shifts of Al, Si, P and S were on average 6 to 7% larger than all-electron PySCF's, by up to 0.6 eV, and some metals' were off by as large a share or more. A small shift whose initial- and final-state parts nearly cancel can be off by a larger one. A member with unlike atoms of an element gives the sort that its note names. Unless the quantity names an element, that atom can be of another element from one member to the next, as the one that binds comes first. Outside metals each face has its own zero, its vacuum level, so a change of binding energy between faces includes that of their potentials, and spectra wouldn't show it as it stands. Members can differ in their site and coverage, and their own records have the known errors."], "members": [{"member": "AlMe3", "note": "2p3/2 of Al in AlMe3, bonded to 3 C, and to O of the surface; its sort is unchecked against measurements", "r²SCAN": 75.54, "HSE06": 75.44, "PBEsol": 75.47}, {"member": "AlMe2Cl", "note": "2p3/2 of Al in AlMe2Cl, bonded to 2 C and Cl, and to O of the surface; its sort is unchecked against measurements", "r²SCAN": 76.5, "HSE06": 76.41, "PBEsol": 76.39}, {"member": "AlCl3", "note": "2p3/2 of Al in AlCl3, bonded to 3 Cl, and to 3 O of the surface; its sort is unchecked against measurements", "r²SCAN": 77.27, "HSE06": 77.15, "PBEsol": 77.0}], "agreement": {"margin": 0.1, "all methods": {"on_each_member's_sign": {"agree": 3, "disagree": 0}, "on_each_pair's_order": {"agree": 3, "disagree": 0}}, "HSE06 against r²SCAN": {"on_each_member's_sign": {"agree": 3, "disagree": 0}, "on_each_pair's_order": {"agree": 3, "disagree": 0}, "mean_difference": -0.103, "mean_absolute_difference_as_percent_of_the_mean_size": 0.1, "mean_absolute_difference_in_changes_between_members_as_percent_of_their_mean_size": 1.7}, "PBEsol against r²SCAN": {"on_each_member's_sign": {"agree": 3, "disagree": 0}, "on_each_pair's_order": {"agree": 3, "disagree": 0}, "mean_difference": -0.15, "mean_absolute_difference_as_percent_of_the_mean_size": 0.2, "mean_absolute_difference_in_changes_between_members_as_percent_of_their_mean_size": 11.6}}}, {"quantity": "shift of the named atom's line from the free molecule's, in eV", "methods_and_checks": ["Plane-wave PAW DFT in VASP 6.6.1, as the difference of total energies with and without a core hole, corrected on a surface for the hole's periodic images. Each functional takes the same structure, which r²SCAN+rVV10 in our DFT code relaxed, mostly from a learned potential's proposal. Each element's binding energies are tied to one measured line, so the functionals' agreement on their size shows little, and it's their changes between members that test them. The runs have a frozen core, and on our test molecules r²SCAN's 2p shifts of Al, Si, P and S were on average 6 to 7% larger than all-electron PySCF's, by up to 0.6 eV, and some metals' were off by as large a share or more. A small shift whose initial- and final-state parts nearly cancel can be off by a larger one. A member with unlike atoms of an element gives the sort that its note names. Unless the quantity names an element, that atom can be of another element from one member to the next, as the one that binds comes first. Outside metals each face has its own zero, its vacuum level, so a change of binding energy between faces includes that of their potentials, and spectra wouldn't show it as it stands. Members can differ in their site and coverage, and their own records have the known errors."], "members": [{"member": "AlMe3", "note": "2p3/2 of Al in AlMe3, bonded to 3 C, and to O of the surface; counted from free AlMe3's Al bonded to 3 C; its sort is unchecked against measurements", "r²SCAN": -3.8, "HSE06": -3.87, "PBEsol": -3.85}, {"member": "AlMe2Cl", "note": "2p3/2 of Al in AlMe2Cl, bonded to 2 C and Cl, and to O of the surface; counted from free AlMe2Cl's Al bonded to 2 C and Cl; its sort is unchecked against measurements", "r²SCAN": -3.95, "HSE06": -4.03, "PBEsol": -3.98}, {"member": "AlCl3", "note": "2p3/2 of Al in AlCl3, bonded to 3 Cl, and to 3 O of the surface; counted from free AlCl3's Al bonded to 3 Cl; its sort is unchecked against measurements", "r²SCAN": -5.37, "HSE06": -5.48, "PBEsol": -5.41}], "agreement": {"margin": 0.1, "all methods": {"on_each_member's_sign": {"agree": 3, "disagree": 0}, "on_each_pair's_order": {"agree": 3, "disagree": 0}}, "HSE06 against r²SCAN": {"on_each_member's_sign": {"agree": 3, "disagree": 0}, "on_each_pair's_order": {"agree": 3, "disagree": 0}, "mean_difference": -0.0867, "mean_absolute_difference_as_percent_of_the_mean_size": 2.0, "mean_absolute_difference_in_changes_between_members_as_percent_of_their_mean_size": 2.5}, "PBEsol against r²SCAN": {"on_each_member's_sign": {"agree": 3, "disagree": 0}, "on_each_pair's_order": {"agree": 3, "disagree": 0}, "mean_difference": -0.04, "mean_absolute_difference_as_percent_of_the_mean_size": 0.9, "mean_absolute_difference_in_changes_between_members_as_percent_of_their_mean_size": 1.3}}}, {"quantity": "C 1s binding energy from the clean face's vacuum level, in eV", "methods_and_checks": ["Plane-wave PAW DFT in VASP 6.6.1, as the difference of total energies with and without a core hole, corrected on a surface for the hole's periodic images. Each functional takes the same structure, which r²SCAN+rVV10 in our DFT code relaxed, mostly from a learned potential's proposal. Each element's binding energies are tied to one measured line, so the functionals' agreement on their size shows little, and it's their changes between members that test them. The runs have a frozen core, and on our test molecules r²SCAN's 2p shifts of Al, Si, P and S were on average 6 to 7% larger than all-electron PySCF's, by up to 0.6 eV, and some metals' were off by as large a share or more. A small shift whose initial- and final-state parts nearly cancel can be off by a larger one. A member with unlike atoms of an element gives the sort that its note names. Unless the quantity names an element, that atom can be of another element from one member to the next, as the one that binds comes first. Outside metals each face has its own zero, its vacuum level, so a change of binding energy between faces includes that of their potentials, and spectra wouldn't show it as it stands. Members can differ in their site and coverage, and their own records have the known errors."], "members": [{"member": "AlMe3", "note": "1s of C in AlMe3, bonded to 3 H and Al; its sort is unchecked against measurements", "r²SCAN": 286.38, "HSE06": 286.37, "PBEsol": 286.48}, {"member": "AlMe2Cl", "note": "1s of C in AlMe2Cl, bonded to 3 H and Al; its sort is unchecked against measurements", "r²SCAN": 286.54, "HSE06": 286.53, "PBEsol": 286.64}], "agreement": {"margin": 0.1, "all methods": {"on_each_member's_sign": {"agree": 2, "disagree": 0}, "on_each_pair's_order": {"agree": 1, "disagree": 0}}, "HSE06 against r²SCAN": {"on_each_member's_sign": {"agree": 2, "disagree": 0}, "on_each_pair's_order": {"agree": 1, "disagree": 0}, "mean_difference": -0.01, "mean_absolute_difference_as_percent_of_the_mean_size": 0.0, "mean_absolute_difference_in_changes_between_members_as_percent_of_their_mean_size": 0.0}, "PBEsol against r²SCAN": {"on_each_member's_sign": {"agree": 2, "disagree": 0}, "on_each_pair's_order": {"agree": 1, "disagree": 0}, "mean_difference": 0.1, "mean_absolute_difference_as_percent_of_the_mean_size": 0.0, "mean_absolute_difference_in_changes_between_members_as_percent_of_their_mean_size": 0.0}}}, {"quantity": "shift from the substrate's own line, of a surface atom that the species has changed, in eV", "methods_and_checks": ["Plane-wave PAW DFT in VASP 6.6.1, as the difference of total energies with and without a core hole, corrected on a surface for the hole's periodic images. Each functional takes the same structure, which r²SCAN+rVV10 in our DFT code relaxed, mostly from a learned potential's proposal. Each element's binding energies are tied to one measured line, so the functionals' agreement on their size shows little, and it's their changes between members that test them. The runs have a frozen core, and on our test molecules r²SCAN's 2p shifts of Al, Si, P and S were on average 6 to 7% larger than all-electron PySCF's, by up to 0.6 eV, and some metals' were off by as large a share or more. A small shift whose initial- and final-state parts nearly cancel can be off by a larger one. A member with unlike atoms of an element gives the sort that its note names. Unless the quantity names an element, that atom can be of another element from one member to the next, as the one that binds comes first. Outside metals each face has its own zero, its vacuum level, so a change of binding energy between faces includes that of their potentials, and spectra wouldn't show it as it stands. Members can differ in their site and coverage, and their own records have the known errors."], "members": [{"member": "AlMe3", "note": "1s of surface O bonded to H and 3 Mg, and to Al of the species; its sort is unchecked against measurements", "r²SCAN": 2.58, "HSE06": 2.61, "PBEsol": 2.37}, {"member": "AlMe2Cl", "note": "1s of surface O bonded to H and 3 Mg, and to Al of the species; its sort is unchecked against measurements", "r²SCAN": 2.82, "HSE06": 2.85, "PBEsol": 2.6}, {"member": "AlCl3", "note": "1s of surface O bonded to H and 3 Mg, and to Al of the species; its sort is unchecked against measurements", "r²SCAN": 2.42, "HSE06": 2.44, "PBEsol": 2.25}], "agreement": {"margin": 0.1, "all methods": {"on_each_member's_sign": {"agree": 3, "disagree": 0}, "on_each_pair's_order": {"agree": 3, "disagree": 0}}, "HSE06 against r²SCAN": {"on_each_member's_sign": {"agree": 3, "disagree": 0}, "on_each_pair's_order": {"agree": 3, "disagree": 0}, "mean_difference": 0.0267, "mean_absolute_difference_as_percent_of_the_mean_size": 1.0, "mean_absolute_difference_in_changes_between_members_as_percent_of_their_mean_size": 2.5}, "PBEsol against r²SCAN": {"on_each_member's_sign": {"agree": 3, "disagree": 0}, "on_each_pair's_order": {"agree": 3, "disagree": 0}, "mean_difference": -0.2, "mean_absolute_difference_as_percent_of_the_mean_size": 7.7, "mean_absolute_difference_in_changes_between_members_as_percent_of_their_mean_size": 12.5}}}, {"quantity": "Cl 2p3/2 binding energy from the clean face's vacuum level, in eV", "methods_and_checks": ["Plane-wave PAW DFT in VASP 6.6.1, as the difference of total energies with and without a core hole, corrected on a surface for the hole's periodic images. Each functional takes the same structure, which r²SCAN+rVV10 in our DFT code relaxed, mostly from a learned potential's proposal. Each element's binding energies are tied to one measured line, so the functionals' agreement on their size shows little, and it's their changes between members that test them. The runs have a frozen core, and on our test molecules r²SCAN's 2p shifts of Al, Si, P and S were on average 6 to 7% larger than all-electron PySCF's, by up to 0.6 eV, and some metals' were off by as large a share or more. A small shift whose initial- and final-state parts nearly cancel can be off by a larger one. A member with unlike atoms of an element gives the sort that its note names. Unless the quantity names an element, that atom can be of another element from one member to the next, as the one that binds comes first. Outside metals each face has its own zero, its vacuum level, so a change of binding energy between faces includes that of their potentials, and spectra wouldn't show it as it stands. Members can differ in their site and coverage, and their own records have the known errors."], "members": [{"member": "AlMe2Cl", "note": "2p3/2 of Cl in AlMe2Cl, bonded to Al; its sort is unchecked against measurements", "r²SCAN": 201.8, "HSE06": 201.73, "PBEsol": 201.85}, {"member": "AlCl3", "note": "2p3/2 of Cl in AlCl3, bonded to Al; its sort is unchecked against measurements", "r²SCAN": 200.51, "HSE06": 200.42, "PBEsol": 200.63}], "agreement": {"margin": 0.1, "all methods": {"on_each_member's_sign": {"agree": 2, "disagree": 0}, "on_each_pair's_order": {"agree": 1, "disagree": 0}}, "HSE06 against r²SCAN": {"on_each_member's_sign": {"agree": 2, "disagree": 0}, "on_each_pair's_order": {"agree": 1, "disagree": 0}, "mean_difference": -0.08, "mean_absolute_difference_as_percent_of_the_mean_size": 0.0, "mean_absolute_difference_in_changes_between_members_as_percent_of_their_mean_size": 1.6}, "PBEsol against r²SCAN": {"on_each_member's_sign": {"agree": 2, "disagree": 0}, "on_each_pair's_order": {"agree": 1, "disagree": 0}, "mean_difference": 0.085, "mean_absolute_difference_as_percent_of_the_mean_size": 0.0, "mean_absolute_difference_in_changes_between_members_as_percent_of_their_mean_size": 5.4}}}]}